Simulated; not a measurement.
{"formula": "Cd2PbAs2", "space_group": "P-3m1", "property": "electric field gradients and quadrupole couplings", "method": {"name": "r²SCAN+rVV10", "program": "dft", "known_error": "In our tests on 74 crystals, 83 quadrupole couplings of various elements lay typically 10% from the measured ones, and within 25% four times in five, though small ones can be far off."}, "notes": ["The gradients are for atoms at rest. Vzz is the tensor's principal value of largest size. A coupling is the size of eQVzz/h, for the isotope's tabulated quadrupole moment Q (Stone, IAEA, INDC(NDS)-0833, 2021).", "Spin–orbit coupling is left out, which can move the gradients at and beside Pb. In our tests it moved some heavy elements' by next to nothing, and Bi's in Bi₂Se₃ by over half.", "We haven't compared a gradient at Pb with measurement, so the known error doesn't cover it."], "caution": "Some of these results are doubtful; see the notes after them.", "structure": {"cell": {"a": 4.449, "c": 7.285}, "sites": [["Cd", "2d", "1/3", "2/3", 0.3676], ["Pb", "1a", 0, 0, 0], ["As", "2d", "1/3", "2/3", 0.7568]], "relaxed_in": "r²SCAN+rVV10", "starting_structure": "a guess, made by putting other elements into another crystal's structure, and relaxing or resizing it with learned potentials"}, "values": {"sites": {"Cd": {"Vzz_1e21_V_per_m2": 2.18, "asymmetry": 0.0}, "Pb": {"Vzz_1e21_V_per_m2": 4.28, "asymmetry": 0.0}, "As": {"Vzz_1e21_V_per_m2": -0.05, "asymmetry": 0.0, "Vzz_axis": "along c (towards a neighbouring Cd)", "isotope": "75As", "quadrupole_coupling_size_MHz": 0.352, "highest_NQR_line_MHz": 0.176}}}, "ground_state": {"method": "r²SCAN+rVV10", "program": "dft", "energy_above_hull_meV_per_atom": 0, "magnetic_order": "none"}, "notes_on_the_results": {"notes": ["At As, a coarser mesh of k-points changes the gradient by 57%.", "By Löwdin's projections, As's p orbital along the axis of Vzz holds 1.45 electrons, and the two across it 1.44 each on average. These counts move charge from anions to cations, so they compare only between sites with like neighbours, and to about 0.03 electron. In our tests an imbalance of under 0.2 electron followed the gradient poorly.", "At Cd and Pb, a coarser mesh of k-points may change the gradient by up to a quarter, or by 0.04 × 10²¹ V/m² where it is small.", "The remaining notes are on the crystal's structure and ground state.", "The ground state's bands, in r²SCAN+rVV10, touch or overlap only slightly, and that functional can close a real gap."]}, "run_times": {"this_property": ["r²SCAN+rVV10 single point with electric field gradients, 2 runs (5 atoms): 9 s (1,764 k-points) and 15 s (3,564 k-points) on 16 vCPUs (Intel Xeon).", "r²SCAN+rVV10 single point (5 atoms, 847 k-points): 20 s on 4 vCPUs (Intel Xeon).", "Together these used 7.7 vCPU-minutes."]}}